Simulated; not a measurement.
{"formula": "SrCa3Te4", "space_group": "Cmmm", "property": "spin–orbit splittings at the band edges", "method": {"name": "r²SCAN with spin–orbit coupling", "program": "dft", "known_error": "In our tests on 11 semiconductors with no atom heavier than tellurium, r²SCAN's split-off energies were typically 5% under the measured ones (in Carrier and Wei, arXiv:cond-mat/0403409), while its gaps are usually too narrow, and its spin splittings have had only one test against measurement (Sakano et al., arXiv:1205.3005)."}, "notes": ["The bands, and so the gap, were made self-consistent with spin–orbit coupling, with no atom moved.", "The crystal has an inversion, which with time reversal keeps every level twofold, so no band's spins are split.", "Coordinates of k are in the reciprocal axes of the conventional cell.", "The remaining notes are on the crystal's structure and ground state.", "The gap in r²SCAN+rVV10 is typically 20 to 30% too narrow, by our tests.", "With spin–orbit coupling a gap in r²SCAN+rVV10 is usually too narrow, so it needn't be nearer the real one than the gap without."], "values": {"r²SCAN_gap_without_the_coupling_eV": 1.96, "r²SCAN_gap_with_the_coupling_eV": 1.68, "valence_top_at": "Γ", "conduction_bottom_at": "zone-boundary point k = (0, 1, 0.5)", "valence_split_off_energy_eV": 0.87, "valence_spin_splitting_meV": 0, "valence_spin_splitting_coefficient_α_eV_Å": 0, "conduction_spin_splitting_meV": 0, "conduction_spin_splitting_coefficient_α_eV_Å": 0}, "structure": {"cell": {"a": 9.095, "b": 12.858, "c": 4.545}, "sites": [["Sr", "2a", 0, 0, 0], ["Ca", "2b", 0.5, 0, 0], ["Ca", "4f", 0.25, 0.25, 0.5], ["Te", "4h", 0.2586, 0, 0.5], ["Te", "4i", 0, 0.2543, 0]], "relaxed_in": "r²SCAN+rVV10", "starting_structure": "a calculated one from the Alexandria database"}, "ground_state": {"method": "r²SCAN+rVV10", "program": "dft", "energy_above_hull_meV_per_atom": 9, "magnetic_order": "none"}, "notes_on_the_results": {"notes": ["Without the coupling, the valence edge at Γ has three levels within 6.9 meV. With it, the second pair of levels there lies 4.2 meV lower than the first, and the third 872 meV lower. That fits one threefold level which the crystal field has split, with a split-off energy of 870 meV, though the levels' orbitals weren't examined.", "Without the coupling, the conduction edge isn't a threefold level that lies clear of the other bands, so it gets no split-off energy."]}, "run_times": {"this_property": ["r²SCAN single point, 2 runs (8 atoms): 9 s (32 k-points) and 18 s (128 k-points) on 4 vCPUs (AMD EPYC).", "r²SCAN single point with band energies, 2 runs (8 atoms, 32 k-points): 10 s (bands at 15 k-points) and 16 s (bands at 63 k-points) on 4 vCPUs (AMD EPYC).", "r²SCAN+SOC single point with band energies (8 atoms, 32 k-points, with a search for the band edges over many further k-points): 10 s on 16 vCPUs (AMD EPYC).", "Together these used 6.2 vCPU-minutes."]}}